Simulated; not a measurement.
{"formula": "Ba2SiO4", "space_group": "Pnma", "property": "Seebeck coefficient against doping and temperature", "of": {"carriers": "holes"}, "method": {"name": "Boltzmann equation at a constant relaxation time, on r²SCAN's bands with spin–orbit coupling", "program": "The DFT code and BoltzTraP2 26.3.1", "known_error": "In our only tests with gaps over 1 eV in r²SCAN, on three oxides and TiCoSb, whose gaps reach 2.2 eV, it fell short of all 14 measured coefficients, typically by a third. Our checks add no k-points between the lines that a note describes, so a value can occasionally be off by several times what they show, above all where many bands cross near an edge, as in a supercell."}, "notes": ["Each mass is that of one parabolic band with as many holes and the same conductivity or Seebeck coefficient.", "The values without an axis are for grains of all orientations side by side.", "While one sign of carrier conducts, the coefficient depends on how the relaxation time changes with energy, and not on its length. The second set of values has scattering in proportion to the density of states, which in doped crystals missed measurements by more, nearly always falling short, and sometimes had the wrong sign.", "Doping only moves the Fermi level in the static crystal's bands, which is crude at 10²¹ per cm³. Phonon drag and polarons are left out, and whether the crystal can be so doped or so heated isn't calculated.", "The remaining notes are on the crystal's structure and ground state.", "The gap in r²SCAN is typically 20 to 30% too narrow, by our tests."], "caution": "Some of these results are doubtful; see the notes after them.", "values": {"net_doping_per_cm3": [1e+18, 1e+19, 1e+20, 1e+21], "seebeck_coefficient_microvolt_per_K": {"300 K": [760, 562, 364, 165], "600 K": [812, 614, 415, 216], "900 K": [840, 642, 443, 244]}, "seebeck_coefficient_with_scattering_by_density_of_states_microvolt_per_K": {"300 K": [752, 554, 356, 159], "600 K": [794, 596, 397, 196], "900 K": [819, 621, 422, 222]}, "seebeck_coefficient_by_axis_microvolt_per_K": {"a": {"300 K": [762, 564, 365, 165], "600 K": [807, 609, 410, 210], "900 K": [830, 632, 433, 232]}, "b": {"300 K": [764, 565, 367, 170], "600 K": [830, 632, 434, 237], "900 K": [871, 672, 474, 277]}, "c": {"300 K": [726, 528, 330, 140], "600 K": [834, 636, 439, 251], "900 K": [897, 698, 500, 307]}}, "conductivity_over_relaxation_time_1e18_per_ohm_m_s": {"300 K": [0.0071, 0.071, 0.71, 6.8], "600 K": [0.0058, 0.058, 0.58, 5.5], "900 K": [0.0045, 0.045, 0.45, 4.3]}, "conductivity_over_relaxation_time_by_axis_1e18_per_ohm_m_s": {"a": {"300 K": [0.017, 0.17, 1.7, 17], "600 K": [0.014, 0.14, 1.4, 13], "900 K": [0.011, 0.11, 1.1, 10]}, "b": {"300 K": [0.0029, 0.029, 0.28, 2.7], "600 K": [0.0025, 0.025, 0.25, 2.5], "900 K": [0.0022, 0.022, 0.22, 2.2]}, "c": {"300 K": [0.0011, 0.011, 0.1, 0.85], "600 K": [0.0008, 0.008, 0.079, 0.75], "900 K": [0.00076, 0.0076, 0.076, 0.75]}}, "fermi_level_below_the_valence_band_top_eV": {"300 K": [-0.17, -0.11, -0.05, 0.02], "600 K": [-0.39, -0.27, -0.15, -0.02], "900 K": [-0.63, -0.45, -0.27, -0.08]}, "conductivity_mass_in_electron_masses": {"300 K": [4.0, 4.0, 4.0, 4.2], "600 K": [4.9, 4.9, 4.9, 5.1], "900 K": [6.2, 6.2, 6.2, 6.5]}, "seebeck_mass_in_electron_masses": {"300 K": [7.9, 7.9, 7.8, 7.0], "600 K": [5.9, 5.9, 5.9, 5.5], "900 K": [4.9, 4.9, 4.9, 4.7]}, "highest_power_factor_over_relaxation_time_1e10_W_per_m_K2_s": {"300 K": 19, "600 K": 26, "900 K": 26}, "doping_at_that_power_factor_per_cm3": {"300 K": 9e+20, "600 K": 1e+21, "900 K": 1e+21}, "seebeck_coefficient_at_that_power_factor_microvolt_per_K": {"300 K": 178, "600 K": 216, "900 K": 244}, "gap_of_these_bands_eV": 5.4}, "structure": {"cell": {"a": 7.521, "b": 5.802, "c": 10.257}, "sites": [["Ba", "4c", 0.0086, 0.25, 0.1943], ["Ba", "4c", 0.339, 0.25, 0.9155], ["Si", "4c", 0.272, 0.25, 0.5794], ["O", "4c", 0.1941, 0.25, 0.4291], ["O", "4c", 0.4885, 0.25, 0.584], ["O", "8d", 0.1928, 0.0189, 0.6498]], "relaxed_in": "r²SCAN", "starting_structure": "a guess, made by putting other elements into another crystal's structure, and relaxing or resizing it with learned potentials"}, "ground_state": {"method": "r²SCAN", "program": "dft", "energy_above_hull_meV_per_atom": 0, "magnetic_order": "none"}, "notes_on_the_results": {"notes": ["The bands have a gap of 5.40 eV, against a gap of 5.40 eV without spin–orbit coupling.", "Within 0.3 eV of their top, the valence bands have maxima at Γ (one valley), at a point near k = (0, 0.33, 0.5) (2 valleys, 0.02 eV lower), at the zone-boundary point k = (0, 0.5, 0) (one valley, shared by 2 bands, 0.08 eV lower), at the zone-boundary point k = (0, 0, 0.5) (one valley, 0.15 eV lower) and further off at other points. Here k is in the reciprocal axes of the conventional cell. Valleys with a barrier of under 15 meV between them count as one. Where two bands cross, the interpolation can make the crossing look like a valley.", "The sums count the calculated bands' states within 1.2 eV of the band edges, with BoltzTraP2's limit on the Fermi function's argument (fd._FD_XMAX) set to 60. For the second set, our script finds the mean squared velocity at each energy in bins of 0.005 meV, on up to eight randomly shifted k-meshes.", "BoltzTraP2 interpolated the bands from 392 k-points that symmetry leaves distinct, and misses further points near the edges by about 1 meV. The crystal's lattice planes lie up to 10.3 Å apart, so each k-point near a band edge was put on a line of 12 across the zone, at right angles to those planes. As a check, the sums were repeated with lines of half as many, and with a Fourier series that is smoother from one line to the next, each time with other random shifts. That changes the given tables of Seebeck coefficients and conductivities by 5% or less, with a coefficient's size taken as at least 86 μV/K and at most 500.", "The highest power factor is sought among the dopings of 10¹⁷ to 10²¹ per cm³ that give the coefficient the carriers' own sign, and leave the Fermi level within 0.5 eV of the gap. At 600 and 900 K it is still rising at one of those limits.", "The remaining notes are on the crystal's structure and ground state.", "The crystal's relaxation began in space group P2_1/c with 28 atoms in the primitive cell, and ended within 0.03 Å of the higher symmetry of space group Pnma."]}, "run_times": {"this_property": ["r²SCAN+SOC single point with band energies, 3 runs (28 atoms, 24 k-points): from 22 s (bands at 29 k-points) to 64 s (bands at 114 k-points) on 16 vCPUs, summing to 2.2 min.", "r²SCAN+SOC single point with band energies, 2 runs (28 atoms, 24 k-points): 4.1 min (bands at 127 k-points) and 6.8 min (bands at 128 k-points) on 16 vCPUs (Intel Xeon).", "BoltzTraP2, band interpolation and Boltzmann transport, 3 runs (28 atoms, 30 bands): from 23 s (242 irreducible k-points) to 29 s (392 irreducible k-points) on 4 vCPUs (AMD EPYC), summing to 76 s.", "BoltzTraP2, band interpolation and search for valleys (28 atoms, 30 bands, 143 irreducible k-points): 4 s on 4 vCPUs (AMD EPYC).", "Together these used 3.6 vCPU-hours."]}}